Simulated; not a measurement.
{"formula": "Cr2S2BrCl", "space_group": "Pmm2", "property": "band gap", "method": {"name": "HSE06, without phonons or spin–orbit coupling", "program": "dft", "known_error": "In our tests on 44 magnetic insulators of 3d metals, HSE06 missed the measured gap, mostly an edge of absorption, by 0.7 eV on average, and was usually too wide."}, "notes": ["The remaining notes are on the crystal's structure and ground state.", "r²SCAN+rVV10 can choose the wrong magnetic order, or give one to a crystal that really has none."], "caution": "The crystal's structure or ground state is in some doubt; see the notes after the results.", "structure": {"cell": {"a": 3.48, "b": 4.754, "c": 7.639}, "sites": [["Cr", "1a", 0, 0, 0], ["Cr", "1d", 0.5, 0.5, 0.2654], ["S", "1b", 0, 0.5, 0.0524], ["S", "1c", 0.5, 0, 0.2136], ["Br", "1b", 0, 0.5, 0.4993], ["Cl", "1c", 0.5, 0, 0.7889]], "relaxed_in": "r²SCAN+rVV10", "starting_structure": "a calculated one from the Materials Project"}, "values": {"band_gap_eV": 1.81, "gap_type": "direct", "valence_top_at": "Γ", "conduction_bottom_at": "Γ", "least_direct_gap_eV": 1.81}, "ground_state": {"method": "r²SCAN+rVV10", "program": "dft", "energy_above_hull_meV_per_atom": 2, "band_gap_eV": 0.94, "magnetic_order": "ferromagnetic", "kind_of_order_is_decided_in_this_method": false}, "notes_on_the_results": {"notes": ["Both edges belong to the majority spin.", "The remaining notes are on the crystal's structure and ground state.", "The magnetic order is undecided, since the lowest states are too close to rank with confidence.", "The gap depends on the order: in r²SCAN+rVV10 and on the same k-points, another state, with opposed spins and no net moment, has a gap that is 0.13 eV wider."]}, "run_times": {"this_property": ["HSE06 single point with band energies (6 atoms, 64 k-points, bands at 1 k-point, spin-polarised): 15 s on 16 vCPUs (AMD EPYC)."]}}